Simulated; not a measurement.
{"film": "HfSi", "face": "HfSi(210)", "precursor": "HfCp2Cl2", "co_reactants": ["SiH2I2"], "abbreviations": {"CpH": "cyclopentadiene, C5H6", "Cp": "cyclopentadienyl, C5H5"}, "about": "A calculated cycle of thermal atomic layer deposition (ALD), in growth on one face of the film itself, so it says nothing of nucleation on another material. Its values are calculated, and use a measurement only where they say so. The precursor and the process may never have been tried, and volatility wasn't calculated. * marks an adsorbed species, (g) a gas and (s) a solid. Formulas show which atoms are joined, and no multiple bonds.", "caveat": "In rev-vdW-DF2's tests of this slab with Cl, CO and an adatom, a finer k-mesh than the energies' moved an energy of adsorption by up to 0.004 eV (0.2%), a wider cell (where the site was the same) by 0.009 eV (0.5%), and more held layers by 0.07 eV (4.1%), where the percentages are of those energies' mean size.", "series": ["Thermal ALD on HfSi(210) with SiH2I2, in which the metal's precursor changes", "Thermal ALD on HfSi(210) from HfCp2Cl2, in which the co-reactant changes", "Thermal ALD from HfCp2Cl2 and SiH2I2, in which the film or its face changes"], "conditions": "HfCp2Cl2 at 10 Pa for 2 s, then SiH2I2 at 100 Pa for 10 s, each followed by 5 s in vacuum.", "method": {"slab": "The slab was cut from the crystal at rev-vdW-DF2's lattice (a = 6.878, b = 3.778, c = 5.234 Å), and is 6.0 Å thick, with its lowest 42% of atoms held and Si outermost. In rev-vdW-DF2 it had the lowest surface energy of 39 endings of 9 low-index faces that aren't polar, each in its smallest cell, at chemical potentials midway between those of the film's equilibria with its two neighbouring solids.", "dft": "Plane-wave PAW DFT in our DFT code. Each adsorbed fragment and each step was calculated alone on a slab about 11 to 14 Å wide. Learned potentials proposed poses and paths, and rev-vdW-DF2 gave the structures and the adsorbates' harmonic vibrations. r²SCAN+rVV10, optB88-vdW and RPBE are single points on those. optB88-vdW is close kin to rev-vdW-DF2, so their agreement shows little. RPBE has no dispersion, and can leave a molecule unbound on those structures, which acts as a false barrier to its landing, so its kinetics means little for bulky precursors.", "network": "The steps were listed by rule: the loss of each ligand, the scissions of small fragments, chosen transfers of H and of ligands, and the ways to volatile products. A step outside that list may be faster. A metal complex or silane that any of our cycles doses is taken only in the pose in which it lands, even where a step makes it on the face. Some have a form that is lower by 0.2 to about 2 eV, so such a step can be far too slow. A larger ligand breaks down only by the one or two routes that a rough search with the learned potential PET-MAD found easiest, and takes H in one order. That choice matters: for one Ru precursor, adding other cycles' carbon fragments cut the growth 7 to 600 times, and the precursor's own deposition thousands of times.", "rates": "Harmonic transition-state theory, on the adsorbates' own modes less a saddle's lowest, with those under 50 cm⁻¹ raised to that, and ideal gases with their full entropy. There's no tunnelling, and equivalent paths count once. Diffusion and a molecule's landing in its adsorbed state are assumed to have no barrier. An atom joins or leaves a solid, with no barrier, as a bare adatom. On a flat face a lone one usually lies well above the solid, so the last ligand may leave more easily at a real step or island. A metal atom can also do so with one of the face's O, as at a kink, and in a further run with one halogen. Either can give etching, which may or may not be real. Where DFT's layers of a compound film's own elements, or of Al or Zn, gather into islands, atoms also pass straight between those and the solids, which can speed etching as well as growth, though a step's values are a lone adatom's. Other atoms first have to leave theirs.", "simulation": "Our own mean-field rate equations, with 15 sites a nm² and nothing fitted to measurements, ran from the clean face for up to 100 cycles. Residues can go on building up for thousands, so even a growth that isn't marked as still changing may later fall, or stop. By-products never return, one with a metal, Si or B but no C or H leaves no faster than its vapour pressure in that functional allows (where it isn't also a reactant, and the calculated solids and 100 Pa of O2 can make it up; RPBE's is often many powers of ten above the others', and can give false etching), and the face keeps its structure. In a cycle, residues stay on top and block the face, and a solid that their chemical potentials favour is only noted. The precursor was also run by itself, on the steps that all its cycles on this face share, and once more with its metal's carbides, nitrides, oxides and phosphides free to grow and one atomic layer of the film within reach. Any carbon of its own can also become graphite, with no barrier, in a third such run, and in no other. In those three its own O, and its N except on a nitride, are crowded as its other fragments are. No other solid has a surface of its own, so the model can miss the growth of an oxide that ends a real window. The cycles ended sooner only where they repeated exactly, or were very slow to integrate. Any others are marked as still changing if their deposit varied by over 5% plus 0.005 atoms a nm² in the last 30, unless they swing. A swing's mean can depend on the time steps. The metal and each calculated compound of the film's two elements can grow, with no barrier to nucleation or to mixing, though a bare metal atom reaches a compound only through its pure solid, and one atomic layer of the earlier film can react in each cycle, or in the whole of a reactant's run by itself. Many windows rest on that depth. Si or B that nothing takes up stays adsorbed, so its dose limits itself by assumption. Bare foreign adatoms that are under 1e-20 a site name no solid, unless the face also holds islands of them, or bare carbon chains.", "crowding": "A fragment's binding weakens as in DFT's layers of it, or of one with the same two or more atoms other than H, and steeply beyond the densest, which a small cell can make too sharp for a large ligand. Any other, and NH3, is raised by the layer's spreading pressure times its van der Waals footprint, and if it's volatile by at most its binding. Any attraction in DFT's layers is left out, unless single atoms gather into islands. A gas with a calculated vapour pressure counts as volatile above 1e-4 Pa, a sharp switch that can itself start or stop the growth. Only this cycle's own layers lend their curves, so another cycle on this face may crowd the same fragment differently. A molecule that may lie on top of the layer takes almost no room, so one that evaporates slowly can pile up past a layer. A metal complex's saddle is raised as its reactants are, and any other by the mean of its two sides. There are no hydrogen bonds between unlike species, so NH3 and H2O are hindered too much. In 5678 of our rev-vdW-DF2 calculations of a fragment or a saddle in a layer of another, made after this rule was chosen, the mean rise was 0.52 eV, and 0.80 eV by this rule, whose mean error was 0.50 eV (77% of the rises' mean size). 40% of those layers were of O, CO, Cl or F, and 75% on pure metals. A full layer can jam, since a step's products need their whole size in it, which can give a false lack of growth. Growth can be very sensitive to those sizes: making one residue 7% smaller cut one cycle's a hundredfold, and giving fragments that differ only in H their own sizes, in place of one, moved some onsets by over 200 K, in several functionals alike. The model also assumes that H crowds only H, that bare metal atoms crowd only each other, that a co-reactant's own O, N, halogen, Si, B, Al or Zn species crowd only each other (but for O beside a halide or oxide precursor), and that all the rest crowd each other. In DFT's layers those groups do crowd each other. The assumption stands in for a real layer's defects and for reactions on top of it, so the groups' amounts can add up to more than a real face holds. One further run has a single group. Where a layer was calculated in two cells, and its lone fragment binds more strongly in the wider one than in the narrower, that gain is left out, as is any smaller repulsion."}, "checks_against_measurements": ["This model missed our pass mark against published processes (70% of each outcome right, and temperatures within 50 K, better than guessing their median and 75% in order). So did an earlier version, whose cases guided its changes. It ran at its own doses, on flat faces, and is fitted to no case, but wasn't built blind to any. Growth counted, self-limited or not, at any temperature that the paper tried, unless one foreign solid stayed favoured. The figures are rev-vdW-DF2's. Its new cases are too few for a pass. Of 6 processes that grew the metal, it grew it in 3, but all of those are just old cases with one more dose. In 6 that grew an oxide or a nitride, it grew no metal, but nothing else either. For 7 precursors, its temperatures of decomposition were a mean 219 K from the published ones (42% of the absolute temperature; +162 K with its sign), or 120 K (23%; +40 K) if their carbon can become graphite, against 85 K for guessing their median. Many of the published ones are only upper bounds, and one is disputed. On the old cases, which are no test of the changes, it grew the metal in 19 of the 24 that did (RPBE in 4, and rev-vdW-DF2 in 2 if every adsorbate crowds every other), and wrongly in 3 of the 11 that didn't. It was off by 78 K (16%; +58 K) in 18 lowest reported temperatures of growth, against 47 K for guessing, and by 267 K (50%; +255 K) in 8 of decomposition, or 126 K (24%; +37 K) with graphite, against 86 K. Temperatures outside 50 to 650 °C count as those ends, and without graphite 9 of the 15 precursors didn't decompose below 650 °C. Most of the processes that grew the metal burn the ligands of Ru, Rh or Ir, and none confirms the model's growth from a chloride, or of a silicide or an aluminide.", "The model also missed our pass mark on published processes for Co, Cu, Ni, Pt, W and four nitrides, with no silicide or aluminide among them. They were listed beforehand, but the model was then changed after runs on closely related cycles, and a few weren't calculated. In rev-vdW-DF2 it grew the metal in 13 of 15 that did (7 if every adsorbate crowds every other, and 4 in RPBE), though two of those were only a Cu precursor's own decomposition. The count stayed at 13 until more of nitrogen's steps were added, which made it 14, but that came after these results had been seen, so the gain is no test. It grew the metal in just 2 of 12 more that had been set aside as poorer tests. It grew a conducting nitride in 2 of 10 that did, and only from 450 °C. Of 28 that gave an oxide, another nitride or nothing, it wrongly grew the conductor in 11 (4 with that crowding), and nothing in 14. With O₂ or O₃ as the only co-reactant, all 12 processes of Co, Cu, Ni and W really gave oxides, but it gave the metal in 7. It was off by a mean 122 K (23% of the absolute temperature; +89 K with its sign) in 11 lowest reported temperatures of growth, most of all on the nitrides, against 79 K for guessing their median. In 11 temperatures of decomposition, many only bounds and none on Cu or Ni, it was off by 264 K (51%; +264 K), or 135 K (26%; +84 K) with graphite, against 66 K. Those figures count as 650 °C the 2 that didn't grow below that, and the 7 that didn't decompose (1 with graphite).", "Against the tabulated enthalpies of 26 whole reactions of 12 precursors (halides, carbonyls and RuO₄), for each molecule of precursor, the mean absolute error was 1.57 eV (47% of the mean size) in rev-vdW-DF2, 1.59 (47%) in r²SCAN+rVV10, 1.94 (57%) in optB88-vdW and 1.76 (52%) in RPBE. Every one was too far uphill in every method, so the methods' spread doesn't show this error. VASP repeated three of them in all but RPBE, and was a further 0.05 to 0.36 eV uphill (2% to 13% of the error). In rev-vdW-DF2, 93 differences between them of over 0.3 eV (5.1 on average) were 15% off, and 95% had the right sign. So rev-vdW-DF2 missed our pass mark (0.5 eV and 15%). For 3 that burn two precursors' ligands, the mean absolute error was 5.53 eV (8.9% of the mean size) in rev-vdW-DF2, 4.46 (7.1%) in r²SCAN+rVV10, 5.67 (9.1%) in optB88-vdW and 4.88 (7.8%) in RPBE. So rev-vdW-DF2 missed our pass mark (the same).", "Against 15 barriers of small molecules on Ru, Rh, Ir and NiAl, derived from measurements (three are those of functionals that match molecular beams, one of them RPBE), the mean absolute error was 0.41 eV (46% of the mean size) in rev-vdW-DF2, 0.50 (55%) in r²SCAN+rVV10, 0.35 (39%) in optB88-vdW and 0.16 (18%) in RPBE. On average rev-vdW-DF2 put the 7 from the gas 0.56 eV (77%) too low, the 5 splittings on the surface 0.29 eV (31%) too low and the 3 recombinations 0.28 eV (22%) too high. In rev-vdW-DF2, 29 differences between them of over 0.2 eV (0.87 on average) were 58% off, and 86% had the right sign. So rev-vdW-DF2 missed our pass mark (0.2 eV and 25%, with differences under 50% off and 85% right in sign). RPBE met it. Trends between faces are barely tested. No measured case had a halogen, a precursor or a large ligand, or was on Mo or a silicide.", "Against 9 binding energies of H, O and small molecules on Ru, Rh and Ir, derived from measurements, the mean absolute error was 0.33 eV (29% of the mean size) in rev-vdW-DF2, 0.49 (43%) in r²SCAN+rVV10, 0.33 (29%) in optB88-vdW and 0.29 (25%) in RPBE. In rev-vdW-DF2, all of them were too strong. RPBE's error is mostly that of NH₃ and two alkanes, which it binds too weakly or not at all. In rev-vdW-DF2, 7 differences between them of over 0.2 eV (0.61 on average) were 25% off, and 100% had the right sign. So rev-vdW-DF2 missed our pass mark (0.2 eV and 25%, with differences under 50% off and 85% right in sign). Trends between faces are barely tested. No measured case had a halogen, a precursor or a large ligand, or was on Mo or a compound."], "this_network": {"fragments": 104, "steps": {"with a saddle": 133, "with no saddle on their lowest proposed path": 7, "with an estimated top": 8, "dropped, since a fragment of theirs falls apart by itself": 3, "left out for want of a value": 1}, "layers": 15, "left_out": ["SiCl* + H* → HCl* + Si*"]}, "how_steps_are_given": "Each functional's list is the reaction energy and the barrier (electronic, in eV), and log10 of the rate constant per second at 200, 300 and 400 °C. All are for the bare face, and count from reactants that lie apart, so crowding changes them. A rate is the constant times each reactant's coverage, and a landing's is for one site at its dose's pressure. The bonds and the prefactor are rev-vdW-DF2's, and the prefactor goes with the electronic barrier at 300 °C. The lists of fastest steps rank only scissions, chosen transfers and desorption, and not additions or most other reverse steps, which may be faster.", "cycle": {"simulation": "rev-vdW-DF2's at 400 °C", "outcome": "no growth of HfSi, with solid C favoured", "route": "A closed route for one unit of film, which doesn't run at any useful rate. It's pieced together from the commonest steps in any of that simulation's cycles, with a preference for taking up a co-reactant and for ordinary by-products.", "net": {"reaction": "HfCp2Cl2(g) + 22/7 SiH2I2(g) → HfSi(s) + 10/7 CpH(g) + SiI4(g) + 10/7 C2H4(g) + 8/7 SiI2(g) + 2 HCl(g)", "electronic energy, and free energy at 200, 300 and 400 °C with each gas at 1 bar, in eV": {"rev-vdW-DF2": [4.81, 2.92, 2.51, 2.11], "r²SCAN+rVV10": [5.51, 3.62, 3.21, 2.8], "optB88-vdW": [5.12, 3.23, 2.82, 2.41], "RPBE": [4.21, 2.32, 1.91, 1.51]}, "agreement": "The functionals agree on the sign at 300 °C, where they differ by up to 1.30 eV, or 50% of its mean size."}, "doses": [{"dose": "HfCp2Cl2", "sum": "HfCp2Cl2(g) + 4/7 Hf(cyclo[CCHCHCHCH])(Cp)* + 3/7 Si* → 3/7 HfSi(s) + 8/7 Hf(cyclo[CCHCHCHCH])* + 10/7 CpH(g) + 2 HCl(g) + 10/7 C2*", "steps": [{"step": "HfCp2Cl2(g) → HfCp2Cl2*", "rev-vdW-DF2": [-1.95, 0.0, 3.6, 3.6, 3.5], "r²SCAN+rVV10": [-2.09, 0.0, 3.6, 3.6, 3.5], "optB88-vdW": [-2.07, 0.0, 3.6, 3.6, 3.5], "RPBE": [-0.21, 0.0, 0.0, -0.2, -0.2]}, {"step": "HfCp2Cl2* → HfCp2Cl* + Cl*", "rev-vdW-DF2": [0.03, 0.09, 11.4, 11.5, 11.6], "r²SCAN+rVV10": [0.12, 0.12, 11.3, 11.5, 11.6], "optB88-vdW": [0.14, 0.14, 11.4, 11.5, 11.6], "RPBE": [0.38, 0.38, 10.0, 10.7, 11.1], "bonds_at_the_saddle": "Hf–Cl 3.26 Å", "log10_prefactor": 12.3}, {"step": "HfCp2Cl* → HfCpCl* + (Cp)*", "rev-vdW-DF2": [-0.48, 0.35, 9.1, 9.8, 10.3], "r²SCAN+rVV10": [-0.42, 0.37, 9.0, 9.7, 10.2], "optB88-vdW": [-0.46, 0.32, 9.4, 10.1, 10.5], "RPBE": [-0.75, 0.21, 10.6, 11.0, 11.3], "bonds_at_the_saddle": "Hf–C 2.85 Å", "log10_prefactor": 12.9}, {"step": "Hf(cyclo[CCHCHCHCH])(Cp)* → Hf(Cp)* + cyclo[CCHCHCHCH]*", "times": "4/7", "rev-vdW-DF2": [0.3, 0.94, 2.8, 4.5, 5.7], "r²SCAN+rVV10": [0.43, 1.05, 1.5, 3.5, 4.9], "optB88-vdW": [0.29, 0.91, 3.0, 4.7, 5.9], "RPBE": [0.13, 0.77, 4.5, 5.9, 6.9], "bonds_at_the_saddle": "Hf–C 2.87 Å", "log10_prefactor": 12.7}, {"step": "HfCpCl* → Hf(Cp)* + Cl*", "rev-vdW-DF2": [0.94, 1.25, 0.0, 2.3, 4.0], "r²SCAN+rVV10": [1.08, 1.39, -1.5, 1.1, 2.9], "optB88-vdW": [0.91, 1.23, 0.3, 2.5, 4.2], "RPBE": [0.8, 1.1, 1.5, 3.6, 5.1], "bonds_at_the_saddle": "Hf–Cl 3.47 Å", "log10_prefactor": 13.3}, {"step": "Hf(Cp)* → Hf* + (Cp)*", "times": "3/7", "rev-vdW-DF2": [1.49, 2.06, -8.5, -4.7, -2.0], "r²SCAN+rVV10": [1.83, 2.36, -11.7, -7.4, -4.3], "optB88-vdW": [1.45, 1.99, -7.7, -4.1, -1.5], "RPBE": [1.68, 2.19, -9.9, -5.8, -3.0], "bonds_at_the_saddle": "Hf–C 3.37 Å", "log10_prefactor": 13.4}, {"step": "Hf(Cp)* → Hf(cyclo[CCHCHCHCH])* + H*", "times": "8/7", "rev-vdW-DF2": [0.33, 0.95, 3.8, 5.4, 6.4], "r²SCAN+rVV10": [0.35, 1.0, 3.3, 4.9, 6.1], "optB88-vdW": [0.44, 1.0, 3.3, 4.9, 6.0], "RPBE": [0.77, 1.07, 2.6, 4.3, 5.5], "bonds_at_the_saddle": "C–H 1.63 Å", "log10_prefactor": 13.7}, {"step": "cyclo[CCHCHCHCH]* → CHCHCHCHC*", "times": "4/7", "rev-vdW-DF2": [0.33, 1.84, -5.3, -2.0, 0.4], "r²SCAN+rVV10": [0.29, 1.92, -6.0, -2.6, -0.2], "optB88-vdW": [0.33, 1.85, -5.3, -2.0, 0.3], "RPBE": [0.52, 1.93, -6.1, -2.7, -0.3], "bonds_at_the_saddle": "C–C 2.06 Å", "log10_prefactor": 14.2}, {"step": "CHCHCHCHC* → CHCHCHC* + CH*", "times": "4/7", "rev-vdW-DF2": [0.11, 1.11, 1.9, 3.9, 5.2], "r²SCAN+rVV10": [0.07, 1.13, 1.7, 3.7, 5.1], "optB88-vdW": [0.1, 1.11, 1.8, 3.8, 5.2], "RPBE": [0.13, 1.18, 1.1, 3.2, 4.7], "bonds_at_the_saddle": "C–C 2.24 Å", "log10_prefactor": 13.6}, {"step": "CHCHCHC* → CHCHC* + CH*", "times": "4/7", "rev-vdW-DF2": [0.25, 1.31, -0.2, 2.1, 3.7], "r²SCAN+rVV10": [0.22, 1.42, -1.5, 1.1, 2.9], "optB88-vdW": [0.21, 1.28, 0.1, 2.4, 4.0], "RPBE": [0.33, 1.44, -1.6, 0.9, 2.8], "bonds_at_the_saddle": "C–C 2.10 Å", "log10_prefactor": 13.6}, {"step": "CHCHC* → CHC* + CH*", "times": "4/7", "rev-vdW-DF2": [0.7, 1.68, -3.4, -0.3, 1.8], "r²SCAN+rVV10": [0.64, 1.76, -4.2, -1.1, 1.2], "optB88-vdW": [0.69, 1.66, -3.2, -0.2, 1.9], "RPBE": [0.67, 1.62, -2.7, 0.2, 2.2], "bonds_at_the_saddle": "C–C 2.09 Å", "log10_prefactor": 14.4}, {"step": "CHC* → C2* + H*", "times": "4/7", "rev-vdW-DF2": [0.2, 1.01, 3.7, 5.4, 6.6], "r²SCAN+rVV10": [0.22, 1.11, 2.7, 4.5, 5.9], "optB88-vdW": [0.2, 1.0, 3.8, 5.5, 6.7], "RPBE": [0.35, 1.17, 2.1, 4.0, 5.4], "bonds_at_the_saddle": "C–H 1.87 Å", "log10_prefactor": 14.3}, {"step": "CH* → C* + H*", "times": "12/7", "rev-vdW-DF2": [0.78, 1.69, -3.8, -0.9, 1.2], "r²SCAN+rVV10": [0.95, 1.84, -5.4, -2.1, 0.1], "optB88-vdW": [0.75, 1.73, -4.2, -1.2, 0.9], "RPBE": [1.01, 1.78, -4.7, -1.6, 0.6], "bonds_at_the_saddle": "C–H 1.79 Å", "log10_prefactor": 14.0}, {"step": "(Cp)* + H* → CpH*", "times": "10/7", "rev-vdW-DF2": [0.66, 1.05, 1.0, 3.0, 4.5], "r²SCAN+rVV10": [0.66, 1.11, 0.4, 2.6, 4.1], "optB88-vdW": [0.71, 1.07, 0.8, 2.9, 4.3], "RPBE": [0.77, 1.0, 1.6, 3.5, 4.9], "bonds_at_the_saddle": "C–H 1.13 Å", "log10_prefactor": 12.3}, {"step": "CpH* → CpH(g)", "times": "10/7", "rev-vdW-DF2": [1.17, 1.17, 5.9, 7.9, 9.4], "r²SCAN+rVV10": [1.24, 1.24, 5.1, 7.3, 8.8], "optB88-vdW": [1.12, 1.12, 6.3, 8.3, 9.7], "RPBE": [-0.08, 0.0, 13.0, 13.1, 13.1], "log10_prefactor": 18.2}, {"step": "Cl* + H* → HCl(g)", "times": "2", "note": "No minimum was found for HCl*, whose pieces stand for it.", "rev-vdW-DF2": [1.99, 1.99, -5.9, -2.2, 0.3], "r²SCAN+rVV10": [2.1, 2.1, -7.0, -3.1, -0.4], "optB88-vdW": [2.07, 2.07, -6.7, -2.9, -0.2], "RPBE": [1.53, 1.53, -0.9, 1.9, 3.8], "log10_prefactor": 15.3}, {"step": "2 C* → C2*", "times": "6/7", "rev-vdW-DF2": [-0.84, 0.83, 4.7, 6.2, 7.3], "r²SCAN+rVV10": [-1.08, 0.84, 4.5, 6.1, 7.2], "optB88-vdW": [-0.7, 0.85, 4.5, 6.1, 7.1], "RPBE": [-1.08, 0.67, 6.4, 7.6, 8.4], "bonds_at_the_saddle": "C–C 2.42 Å", "log10_prefactor": 13.5}, {"step": "Hf* → Hf(s)", "times": "3/7", "reaction_energy_eV": {"rev-vdW-DF2": -1.46, "r²SCAN+rVV10": -1.71, "optB88-vdW": -1.49, "RPBE": -1.51}}, {"step": "Hf(s) + Si* → HfSi(s)", "times": "3/7", "reaction_energy_eV": {"rev-vdW-DF2": -1.74, "r²SCAN+rVV10": -1.95, "optB88-vdW": -1.7, "RPBE": -1.73}}]}, {"dose": "SiH2I2", "sum": "8/7 Hf(cyclo[CCHCHCHCH])* + 22/7 SiH2I2(g) + 10/7 C2* → 4/7 HfSi(s) + 4/7 Hf(cyclo[CCHCHCHCH])(Cp)* + SiI4(g) + 10/7 C2H4(g) + 8/7 SiI2(g) + 3/7 Si*", "steps": [{"step": "Hf(cyclo[CCHCHCHCH])* → Hf* + cyclo[CCHCHCHCH]*", "times": "4/7", "rev-vdW-DF2": [1.18, 2.68, -14.8, -9.9, -6.4], "r²SCAN+rVV10": [1.46, 3.0, -18.3, -12.7, -8.8], "optB88-vdW": [1.14, 2.61, -14.1, -9.2, -5.8], "RPBE": [1.25, 2.56, -13.6, -8.8, -5.5], "bonds_at_the_saddle": "Hf–C 3.43 Å", "log10_prefactor": 13.7}, {"step": "SiH2I2(g) → SiH2I2*", "times": "22/7", "rev-vdW-DF2": [-2.4, 0.0, 4.7, 4.6, 4.6], "r²SCAN+rVV10": [-2.38, 0.0, 4.7, 4.6, 4.6], "optB88-vdW": [-2.47, 0.0, 4.7, 4.6, 4.6], "RPBE": [-1.2, 0.0, 4.7, 4.6, 4.6]}, {"step": "SiH2I2* → SiH2I* + I*, with no saddle by assumption", "times": "22/7", "note": "Many starts of SiH2I2* fell apart as they relaxed on the learned potential PET-MAD, so the simulation lets it split and rejoin with no saddle, beside any path that has one. DFT didn't test that.", "reaction_energy_eV": {"rev-vdW-DF2": -0.4, "r²SCAN+rVV10": -0.48, "optB88-vdW": -0.36, "RPBE": -0.45}}, {"step": "SiH2I* → SiHI* + H*", "times": "22/7", "rev-vdW-DF2": [0.04, 0.45, 8.7, 9.5, 10.0], "r²SCAN+rVV10": [0.09, 0.44, 8.8, 9.5, 10.1], "optB88-vdW": [0.13, 0.52, 8.0, 8.9, 9.5], "RPBE": [0.18, 0.45, 8.8, 9.5, 10.0], "bonds_at_the_saddle": "Si–H 2.00 Å", "log10_prefactor": 13.4}, {"step": "SiHI* → SiH* + I*", "times": "22/7", "rev-vdW-DF2": [0.02, 0.13, 11.3, 11.6, 11.7], "r²SCAN+rVV10": [0.01, 0.16, 10.9, 11.3, 11.5], "optB88-vdW": [-0.08, 0.08, 11.9, 12.0, 12.1], "RPBE": [-0.1, 0.13, 11.3, 11.6, 11.8], "bonds_at_the_saddle": "Si–I 3.46 Å", "log10_prefactor": 12.7}, {"step": "SiH* → Si* + H*", "times": "22/7", "rev-vdW-DF2": [-0.11, 0.29, 10.8, 11.2, 11.5], "r²SCAN+rVV10": [-0.16, 0.29, 10.7, 11.1, 11.5], "optB88-vdW": [-0.02, 0.39, 9.7, 10.3, 10.8], "RPBE": [-0.07, 0.35, 10.1, 10.7, 11.1], "bonds_at_the_saddle": "Si–H 1.92 Å", "log10_prefactor": 13.7}, {"step": "Hf(cyclo[CCHCHCHCH])* + H* → Hf(Cp)*", "times": "4/7", "rev-vdW-DF2": [-0.33, 0.62, 6.4, 7.6, 8.4], "r²SCAN+rVV10": [-0.35, 0.65, 6.1, 7.4, 8.2], "optB88-vdW": [-0.44, 0.56, 7.1, 8.1, 8.9], "RPBE": [-0.77, 0.29, 9.9, 10.5, 10.9], "bonds_at_the_saddle": "C–H 1.63 Å", "log10_prefactor": 13.1}, {"step": "Hf(Cp)* + cyclo[CCHCHCHCH]* → Hf(cyclo[CCHCHCHCH])(Cp)*", "times": "4/7", "rev-vdW-DF2": [-0.3, 0.64, 6.2, 7.3, 8.1], "r²SCAN+rVV10": [-0.43, 0.62, 6.3, 7.4, 8.2], "optB88-vdW": [-0.29, 0.62, 6.3, 7.4, 8.2], "RPBE": [-0.13, 0.64, 6.1, 7.2, 8.1], "bonds_at_the_saddle": "Hf–C 2.87 Å", "log10_prefactor": 12.9}, {"step": "C2* + H* → CHC*", "times": "10/7", "rev-vdW-DF2": [-0.2, 0.82, 4.8, 6.3, 7.4], "r²SCAN+rVV10": [-0.22, 0.89, 4.1, 5.7, 6.9], "optB88-vdW": [-0.2, 0.8, 5.0, 6.5, 7.5], "RPBE": [-0.35, 0.82, 4.8, 6.3, 7.4], "bonds_at_the_saddle": "C–H 1.87 Å", "log10_prefactor": 13.5}, {"step": "CHC* + H* → CH2C*", "times": "10/7", "rev-vdW-DF2": [-0.57, 0.47, 8.1, 9.0, 9.6], "r²SCAN+rVV10": [-0.55, 0.57, 7.1, 8.2, 8.9], "optB88-vdW": [-0.65, 0.48, 8.1, 9.0, 9.6], "RPBE": [-0.74, 0.47, 8.2, 9.1, 9.7], "bonds_at_the_saddle": "C–H 1.67 Å", "log10_prefactor": 13.2}, {"step": "CH2C* + H* → CH2CH*", "times": "10/7", "rev-vdW-DF2": [-0.22, 0.62, 6.6, 7.7, 8.5], "r²SCAN+rVV10": [-0.26, 0.67, 6.1, 7.3, 8.2], "optB88-vdW": [-0.21, 0.65, 6.3, 7.5, 8.4], "RPBE": [-0.28, 0.61, 6.7, 7.8, 8.6], "bonds_at_the_saddle": "C–H 1.73 Å", "log10_prefactor": 13.2}, {"step": "CH2CH* + H* → C2H4*", "times": "10/7", "rev-vdW-DF2": [0.14, 0.88, 4.1, 5.8, 6.9], "r²SCAN+rVV10": [0.18, 0.95, 3.4, 5.1, 6.4], "optB88-vdW": [0.04, 0.87, 4.2, 5.8, 7.0], "RPBE": [-0.18, 0.83, 4.6, 6.2, 7.3], "bonds_at_the_saddle": "C–H 1.66 Å", "log10_prefactor": 13.5}, {"step": "C2H4* → C2H4(g)", "times": "10/7", "rev-vdW-DF2": [0.83, 0.83, 7.2, 8.6, 9.5], "r²SCAN+rVV10": [0.89, 0.89, 6.6, 8.1, 9.1], "optB88-vdW": [0.85, 0.85, 7.0, 8.4, 9.3], "RPBE": [0.27, 0.27, 13.0, 13.1, 13.1], "log10_prefactor": 15.9}, {"step": "Hf* → Hf(s)", "times": "4/7", "values": "as above"}, {"step": "1/2 Hf(s) + Si* → 1/2 HfSi2(s)", "times": "8/7", "reaction_energy_eV": {"rev-vdW-DF2": -0.97, "r²SCAN+rVV10": -1.07, "optB88-vdW": -0.96, "RPBE": -0.96}}, {"step": "HfSi2(s) → HfSi(s) + Si*", "times": "4/7", "reaction_energy_eV": {"rev-vdW-DF2": 0.21, "r²SCAN+rVV10": 0.19, "optB88-vdW": 0.21, "RPBE": 0.19}}, {"step": "Si* + I* → SiI*", "times": "15/7", "rev-vdW-DF2": [0.34, 0.44, 7.6, 8.4, 9.0], "r²SCAN+rVV10": [0.46, 0.54, 6.5, 7.5, 8.2], "optB88-vdW": [0.33, 0.45, 7.5, 8.3, 8.9], "RPBE": [0.41, 0.52, 6.8, 7.7, 8.4], "bonds_at_the_saddle": "Si–I 3.13 Å", "log10_prefactor": 12.3}, {"step": "SiI* + I* → SiI2*", "times": "15/7", "rev-vdW-DF2": [0.08, 0.22, 10.5, 10.9, 11.2], "r²SCAN+rVV10": [0.08, 0.28, 9.9, 10.4, 10.7], "optB88-vdW": [0.12, 0.25, 10.2, 10.7, 11.0], "RPBE": [0.14, 0.35, 9.1, 9.8, 10.2], "bonds_at_the_saddle": "I–Si 3.33 Å", "log10_prefactor": 12.8}, {"step": "SiI2* + 2 I* → SiI4*, with no saddle by assumption", "note": "Many starts of SiI4* fell apart as they relaxed on the learned potential PET-MAD, so the simulation lets it split and rejoin with no saddle, beside any path that has one. DFT didn't test that.", "reaction_energy_eV": {"rev-vdW-DF2": 0.78, "r²SCAN+rVV10": 0.99, "optB88-vdW": 0.88, "RPBE": 1.4}}, {"step": "SiI4* → SiI4(g)", "rev-vdW-DF2": [3.47, 3.47, -19.9, -13.6, -9.3], "r²SCAN+rVV10": [3.29, 3.29, -18.0, -12.1, -7.9], "optB88-vdW": [3.5, 3.5, -20.2, -13.9, -9.4], "RPBE": [1.34, 1.34, 2.8, 5.1, 6.7], "log10_prefactor": 16.9}, {"step": "SiI2* → SiI2(g)", "times": "8/7", "rev-vdW-DF2": [3.2, 3.2, -16.2, -10.4, -6.4], "r²SCAN+rVV10": [3.43, 3.43, -18.7, -12.5, -8.2], "optB88-vdW": [3.18, 3.18, -16.0, -10.3, -6.3], "RPBE": [2.14, 2.14, -4.9, -1.1, 1.5], "log10_prefactor": 17.7}]}]}, "competing_reactions": {"fastest_steps_of_each_reactant_and_ligand": {"HfCp2Cl2*": [{"step": "HfCp2Cl2* → HfCp2Cl* + Cl*", "values": "as above"}, {"step": "HfCp2Cl2* → Hf(cyclo[CCHCHCHCH])CpCl2* + H*", "rev-vdW-DF2": [-0.05, 0.74, 6.2, 7.3, 8.1], "r²SCAN+rVV10": [0.01, 0.78, 5.8, 7.0, 7.8], "optB88-vdW": [0.11, 0.83, 5.3, 6.6, 7.5], "RPBE": [0.36, 1.04, 3.0, 4.7, 5.8], "bonds_at_the_saddle": "C–H 1.52 Å", "log10_prefactor": 13.8}, {"step": "HfCp2Cl2* + Si* → HfCp2Cl* + SiCl*", "note": "Its top isn't a converged saddle, but is held where a learned potential's was.", "rev-vdW-DF2": [0.49, 0.59, 6.0, 7.1, 7.8], "r²SCAN+rVV10": [0.71, 0.77, 4.1, 5.5, 6.5], "optB88-vdW": [0.58, 0.62, 5.7, 6.8, 7.6], "RPBE": [0.93, 0.93, 3.6, 5.2, 6.2], "log10_prefactor": 12.2}, {"step": "HfCp2Cl2* → HfCp2Cl2(g)", "rev-vdW-DF2": [1.95, 1.95, -2.0, 1.5, 3.8], "r²SCAN+rVV10": [2.09, 2.09, -3.5, 0.2, 2.8], "optB88-vdW": [2.07, 2.07, -3.2, 0.4, 3.0], "RPBE": [0.21, 0.21, 13.0, 13.1, 13.1], "log10_prefactor": 18.6}], "SiH2I2*": [{"step": "SiH2I2* → SiH2I* + I*", "note": "Its lowest proposed path had no saddle. Any further barrier is the height of a pose on that path over the lowest one.", "rev-vdW-DF2": [-0.4, 0.0, 13.0, 13.1, 13.1], "r²SCAN+rVV10": [-0.48, 0.0, 13.0, 13.1, 13.1], "optB88-vdW": [-0.36, 0.0, 13.0, 13.1, 13.1], "RPBE": [-0.45, 0.0, 13.0, 13.1, 13.1], "log10_prefactor": 13.1}, {"step": "SiH2I2* → SiHI2* + H*", "rev-vdW-DF2": [-0.12, 0.51, 7.3, 8.1, 8.7], "r²SCAN+rVV10": [-0.08, 0.46, 7.8, 8.6, 9.1], "optB88-vdW": [-0.04, 0.68, 5.5, 6.6, 7.4], "RPBE": [0.0, 0.46, 7.9, 8.6, 9.1], "bonds_at_the_saddle": "Si–H 2.03 Å", "log10_prefactor": 12.6}, {"step": "SiH2I2* → SiH2I2(g)", "rev-vdW-DF2": [2.4, 2.4, -8.7, -4.4, -1.4], "r²SCAN+rVV10": [2.38, 2.38, -8.4, -4.2, -1.2], "optB88-vdW": [2.47, 2.47, -9.5, -5.0, -1.9], "RPBE": [1.2, 1.2, 4.1, 6.1, 7.6], "log10_prefactor": 16.7}], "(Cp)*": [{"step": "(Cp)* → cyclo[CCHCHCHCH]* + H*", "rev-vdW-DF2": [0.02, 1.38, -0.3, 1.9, 3.5], "r²SCAN+rVV10": [-0.01, 1.49, -1.5, 0.9, 2.7], "optB88-vdW": [0.13, 1.5, -1.7, 0.8, 2.6], "RPBE": [0.35, 1.67, -3.5, -0.7, 1.3], "bonds_at_the_saddle": "C–H 1.59 Å", "log10_prefactor": 14.0}]}, "the_precursor_alone": {"about": "One dose and purge of the precursor on the clean face at 400 °C, in rev-vdW-DF2's simulation.", "gases_given_off_less_taken_up_per_nm2": {"H2(g)": 2.3, "HfCp2Cl2(g)": -1.8, "HfCl4(g)": 0.89, "C2H2(g)": 0.049}, "left_on_each_nm2": {"CHCHCHC*": 1.3, "CHCHC*": 0.99, "Hf(cyclo[CCHCHCHCH])*": 0.55, "C2*": 0.46, "cyclo[CCHCHCHCH]*": 0.45, "Hf(cyclo[CCHCHCHCH])(Cp)*": 0.34}, "one_of_its_routes": "HfCp2Cl2(g) → 1/2 Hf(cyclo[CCHCHCHCH])(Cp)* + 1/2 HfCl4(g) + cyclo[CCHCHCHCH]* + 3/4 H2(g)", "steps": [{"step": "HfCp2Cl2(g) → HfCp2Cl2*", "values": "as above"}, {"step": "HfCp2Cl2* → Hf(cyclo[CCHCHCHCH])CpCl2* + H*", "values": "as above"}, {"step": "Hf(cyclo[CCHCHCHCH])CpCl2* → HfCpCl2* + cyclo[CCHCHCHCH]*", "note": "Its lowest proposed path had no saddle. Any further barrier is the height of a pose on that path over the lowest one.", "rev-vdW-DF2": [-0.79, 0.62, 7.1, 8.3, 9.2], "r²SCAN+rVV10": [-0.82, 0.63, 7.0, 8.2, 9.1], "optB88-vdW": [-0.76, 0.55, 7.9, 9.0, 9.7], "RPBE": [-0.77, 0.71, 6.2, 7.6, 8.5], "log10_prefactor": 13.8}, {"step": "HfCpCl2* → HfCpCl* + Cl*", "times": "1/2", "rev-vdW-DF2": [0.42, 0.61, 6.3, 7.4, 8.2], "r²SCAN+rVV10": [0.49, 0.71, 5.2, 6.5, 7.4], "optB88-vdW": [0.45, 0.66, 5.8, 7.0, 7.8], "RPBE": [0.38, 0.76, 4.7, 6.0, 7.0], "bonds_at_the_saddle": "Hf–Cl 3.57 Å", "log10_prefactor": 12.7}, {"step": "HfCpCl2* → HfCl2* + (Cp)*", "times": "1/2", "note": "Its top is the highest of several saddles.", "rev-vdW-DF2": [0.82, 1.42, -1.4, 1.1, 3.0], "r²SCAN+rVV10": [1.03, 1.61, -3.4, -0.5, 1.6], "optB88-vdW": [0.84, 1.39, -1.0, 1.5, 3.2], "RPBE": [0.93, 1.54, -2.7, 0.1, 2.1], "bonds_at_the_saddle": "Hf–C 3.26 Å", "log10_prefactor": 13.7}, {"step": "HfCpCl* → Hf(Cp)* + Cl*", "times": "1/2", "values": "as above"}, {"step": "(Cp)* → cyclo[CCHCHCHCH]* + H*", "times": "1/2", "values": "as above"}, {"step": "Hf(Cp)* + cyclo[CCHCHCHCH]* → Hf(cyclo[CCHCHCHCH])(Cp)*", "times": "1/2", "values": "as above"}, {"step": "HfCl2* + Cl* → HfCl3*", "times": "1/2", "rev-vdW-DF2": [-0.56, 0.25, 9.6, 10.0, 10.4], "r²SCAN+rVV10": [-0.69, 0.26, 9.5, 9.9, 10.3], "optB88-vdW": [-0.57, 0.29, 9.2, 9.7, 10.1], "RPBE": [-0.62, 0.44, 7.6, 8.4, 9.0], "bonds_at_the_saddle": "Hf–Cl 3.42 Å", "log10_prefactor": 12.2}, {"step": "HfCl3* + Cl* → HfCl4*", "times": "1/2", "rev-vdW-DF2": [-0.08, 0.32, 8.3, 8.9, 9.3], "r²SCAN+rVV10": [-0.07, 0.35, 7.9, 8.5, 9.0], "optB88-vdW": [-0.05, 0.33, 8.2, 8.8, 9.2], "RPBE": [0.21, 0.66, 4.7, 5.9, 6.7], "bonds_at_the_saddle": "Hf–Cl 3.12 Å", "log10_prefactor": 11.6}, {"step": "HfCl4* → HfCl4(g)", "times": "1/2", "rev-vdW-DF2": [2.69, 2.69, -10.3, -5.5, -2.2], "r²SCAN+rVV10": [2.87, 2.87, -12.2, -7.1, -3.5], "optB88-vdW": [2.71, 2.71, -10.5, -5.6, -2.3], "RPBE": [1.09, 1.09, 6.8, 8.6, 9.8], "log10_prefactor": 18.2}, {"step": "2 H* → H2*", "times": "3/4", "rev-vdW-DF2": [0.09, 0.67, 6.5, 7.7, 8.6], "r²SCAN+rVV10": [0.1, 0.71, 6.1, 7.4, 8.3], "optB88-vdW": [0.05, 0.66, 6.6, 7.8, 8.6], "RPBE": [-0.03, 0.62, 7.1, 8.2, 9.0], "bonds_at_the_saddle": "H–H 1.29 Å", "log10_prefactor": 13.6}, {"step": "H2* → H2(g)", "times": "3/4", "rev-vdW-DF2": [0.38, 0.38, 11.0, 11.6, 11.9], "r²SCAN+rVV10": [0.44, 0.44, 10.4, 11.1, 11.5], "optB88-vdW": [0.37, 0.37, 11.2, 11.7, 12.1], "RPBE": [0.18, 0.18, 13.0, 13.1, 13.1], "log10_prefactor": 14.9}]}, "by_thermodynamics": {"about": "Each reactant's most favourable overall reaction by itself or with the film, whatever its rate, among the calculated solids and this network's gases, by rev-vdW-DF2's free energy at 300 °C.", "HfCp2Cl2": {"reaction": "19 HfSi(s) + HfCp2Cl2(g) → 19/2 HfSi2(s) + 10 HfC(s) + 1/2 HfCl4(g) + 5 H2(g)", "electronic energy, and free energy at 200, 300 and 400 °C with each gas at 1 bar, in eV": {"rev-vdW-DF2": [-5.4, -9.36, -9.87, -10.42], "r²SCAN+rVV10": [-4.81, -8.77, -9.28, -9.82], "optB88-vdW": [-6.1, -10.06, -10.57, -11.12], "RPBE": [-1.61, -5.57, -6.08, -6.63]}, "agreement": "The functionals agree on the sign at 300 °C, where they differ by up to 4.49 eV, or 50% of its mean size."}, "SiH2I2": {"reaction": "2 HfSi(s) + SiH2I2(g) → 3/2 HfSi2(s) + 1/2 HfI4(g) + H2(g)", "electronic energy, and free energy at 200, 300 and 400 °C with each gas at 1 bar, in eV": {"rev-vdW-DF2": [-0.69, -0.93, -0.97, -1.02], "r²SCAN+rVV10": [-0.55, -0.79, -0.83, -0.88], "optB88-vdW": [-0.67, -0.91, -0.95, -1.0], "RPBE": [-0.5, -0.74, -0.78, -0.83]}, "agreement": "The functionals agree on the sign at 300 °C, where they differ by up to 0.19 eV, or 22% of its mean size."}}, "decomposition_in_the_gas": {"method": "Single points in Gaussian bases in our DFT code, on PBE0-D3(BJ) structures, for the single steps that a search with the learned potential OrbMol-v2 found likeliest. Saddles have transition-state theory's rates, and bonds that break without one a ceiling, from rejoining at every collision. The rates are for 10 Pa of the vapour in 100 Pa of N2, and are forward ones alone, so less is lost where the products rejoin. Surfaces, chains and routes of several steps aren't counted, and can be far faster. Against 5 measured rates of silanes' and aluminium alkyls' eliminations at high pressure, the rates were off by a mean factor of 18.1 in ωB97M-V, 19.8 in PBE0-D3(BJ) and 86.0 in r²SCAN-D4. As free-energy barriers, in ωB97M-V, 8 differences between them of over 0.2 eV (0.68 on average) were 29% off, and 100% had the right sign. So ωB97M-V missed our pass mark (tenfold, with differences under 50% off and 85% right in sign). No transition metal's rate was checked, nor the slowing at low pressure. These rates aren't in the simulation.", "HfCp2Cl2": {"fastest_at_400_°C": "HfCp2Cl2 → HfCpCl2 + Cp", "log10 of a ceiling on the calculated channels' forward rate per second at 200, 300 and 400 °C": {"ωB97M-V": [-21.7, -14.3, -9.2], "PBE0-D3(BJ)": [-20.1, -13.1, -8.1], "r²SCAN-D4": [-18.5, -11.7, -6.9], "ωB97M(2)": [-23.4, -15.8, -10.4]}}, "SiH2I2": {"fastest_at_400_°C": "SiH2I2 → SiHI + HI", "log10 of the calculated channels' forward rate per second at 200, 300 and 400 °C": {"ωB97M-V": [-13.2, -8.7, -5.7], "PBE0-D3(BJ)": [-14.2, -9.5, -6.2], "r²SCAN-D4": [-14.1, -9.3, -6.1], "ωB97M(2)": [-13.8, -9.3, -6.1], "CCSD(T)": [-13.5, -9.0, -5.8]}}}}, "simulated_growth": {"about": "Simulated every 25 °C. Growth is the metal's atoms a nm² in the last cycle, and counts from 0.15. It's unlimited, as in chemical vapour deposition, if it's over 30 or if a dose of the precursor by itself still deposits over a quarter as much after 200 to 1,900 s of it, on the shared steps, which lack any traps or routes that this cycle's add. That deposit may then still be changing, by tenfold or more. What one reactant deposits otherwise is named at about that share, and etching is a net loss of the metal. Such rates assume an endless supply of gas. Self-limited growth needn't be saturated, since the cycle may clear the residues that stop a reactant by itself. A window is where growth is self-limited, the metal's share of the deposit is within 9 at.% of the film's, the precursor doesn't go on depositing with its residues, and no foreign solid is named. One is named only if it's favoured at the end of every dose (in unlimited growth, of the precursor's), among the elements and the incomplete set of compounds, nearly all binary, that were calculated. The face also has to hold over one atom a nm² of each of its foreign elements, even if only in whole ligands, so a solid may be favoured within a window too. Of several, the one that gains most for each of its atoms is named, though another may be more stable. All four functionals put every checked deposition from a halide, a carbonyl or RuO4 too far uphill, by about half of its enthalpy's mean size, so a lack of growth, or etching, may be false even where they agree.", "doubt": "The precursor's carbon has no sink in the model's main runs, so any that stays shuts the face, and limits the growth by assumption. A lack of deposition by the precursor alone, or a window's upper end, is therefore no sign that it's stable. In the other limit, if its carbon can also become graphite with no barrier, which may be too easy, the precursor alone first goes on depositing at 575 °C in rev-vdW-DF2. Only bare C atoms and chains become graphite, so any other fragments can jam the face, and delay that by over 100 K.", "rev-vdW-DF2": {"outcomes": {"50 °C": "no growth of HfSi", "75 to 300 °C": "no growth of HfSi, with solid SiC favoured", "325 to 650 °C": "no growth of HfSi, with solid C favoured"}, "°C": [100, 150, 200, 250, 300, 350, 400], "Hf in a cycle": [0, 0, 0, 0, 0, 0, 0], "Si in a cycle": [0, 0, 0, 0, 0, 0, 0], "Hf from the precursor alone, with no sink for its carbon": [0, 0, 0, 0, 0, 0, 0], "Hf from the precursor alone, if its residues can form solids, and its carbon graphite, with no barrier": [0, 0, 0, 0, 0, 0, 0], "still_changing_in_the_last_cycle": "525 °C", "C left in broken ligands by its first dose": [2.1, 7.1, 7.1, 7.3, 8.3, 13, 16], "at_400_°C_where_the_cycles_give_no_growth": {"left_on_each_nm2": {"Si*": 15, "C2*": 5.2, "Hf(cyclo[CCHCHCHCH])*": 0.93}, "most_limiting_step": "The face is still slowly filling with C, of which the doses remove less than they bring."}}, "r²SCAN+rVV10": {"outcomes": {"50 to 75 °C": "no growth of HfSi", "100 to 650 °C": "no growth of HfSi, with solid SiC favoured"}, "°C": [100, 150, 200, 250, 300, 350, 400], "Hf in a cycle": [0, 0, 0, 0, 0, 0, 0], "Si in a cycle": [0, 0, 0, 0, 0, 0, 0], "Hf from the precursor alone, with no sink for its carbon": [0, 0, 0, 0, 0, 0, 0], "Hf from the precursor alone, if its residues can form solids, and its carbon graphite, with no barrier": [0, 0, 0, 0, 0, 0, 0], "still_changing_in_the_last_cycle": "650 °C", "C left in broken ligands by its first dose": [2.5, 6.3, 7.1, 7.1, 7.2, 7.6, 11], "at_400_°C_where_the_cycles_give_no_growth": {"left_on_each_nm2": {"Si*": 15, "C2*": 4.9, "Hf(cyclo[CCHCHCHCH])*": 0.85, "CHCHC*": 0.4}, "most_limiting_step": "The face is still slowly filling with C, of which the doses remove less than they bring."}}, "optB88-vdW": {"outcomes": {"50 °C": "no growth of HfSi", "75 to 400 °C": "no growth of HfSi, with solid SiC favoured", "425 to 450 °C": "no growth of HfSi, with solid C favoured", "475 to 625 °C": "self-limited growth, off the film's composition, with solid C favoured", "650 °C": "self-limited growth, off the film's composition, with solid SiC favoured"}, "°C": [100, 150, 200, 250, 300, 350, 400], "Hf in a cycle": [0, 0, 0, 0, 0, 0, 0], "Si in a cycle": [0, 0, 0, 0, 0, 0, 0], "Hf from the precursor alone, with no sink for its carbon": [0, 0, 0, 0, 0, 0, 0], "Hf from the precursor alone, if its residues can form solids, and its carbon graphite, with no barrier": [0, 0, 0, 0, 0, 0, 0], "C left in broken ligands by its first dose": [4.0, 7.1, 7.1, 7.2, 7.3, 8.8, 14], "at_400_°C_where_the_cycles_give_no_growth": {"left_on_each_nm2": {"Si*": 15, "C2*": 5.0, "Hf(cyclo[CCHCHCHCH])*": 0.91}, "most_limiting_step": "Hf(Cp)* → Hf* + (Cp)*, in the dose and purge of SiH2I2. Its barrier on the bare face is 1.99 eV. Made ten times faster both ways, it raises the growth a few cycles later from 5.8e-05 to 0.00036, the most of 2 tried that pile up no residue. Over the last 20 of 200 more cycles the mean growth is 0.00043 with that haste, and 5.1e-05 without. It makes a bare adatom, which real growth may not need."}}, "RPBE": {"outcomes": {"50 to 100 °C": "no growth of HfSi", "125 °C": "no growth of HfSi, with solid SiC favoured", "150 to 200 °C": "no growth of HfSi", "225 to 250 °C": "no growth of HfSi, with solid SiC favoured", "275 to 425 °C": "no growth of HfSi, with solid C favoured", "450 to 650 °C": "no growth of HfSi"}, "°C": [100, 150, 200, 250, 300, 350, 400], "Hf in a cycle": [0, 0, 0, 0, 0, 0, 0.0069], "Si in a cycle": [0, 0, 0, 0, 0, 0, 0.014], "Hf from the precursor alone, with no sink for its carbon": [0, 0, 0, 0, 0, 0, 0], "Hf from the precursor alone, if its residues can form solids, and its carbon graphite, with no barrier": [0, 0, 0, 0, 0, 0, 0.024], "C left in broken ligands by its first dose": [0, 0, 0, 0.011, 0.073, 0.31, 0.73], "at_400_°C_where_the_cycles_give_no_growth": {"left_on_each_nm2": {"Si*": 15, "C2*": 1.9, "Hf(cyclo[CCHCHCHCH])*": 0.19}, "most_limiting_step": "HfCl* → Hf* + Cl*, in the dose and purge of SiH2I2. Its barrier on the bare face is 1.25 eV. Made ten times faster both ways, it raises the growth a few cycles later from 0.0066 to 0.048, the most of 7 tried that pile up no residue. Over the last 20 of 200 more cycles the mean growth is 0.048 with that haste, and 0.0016 without. It makes a bare adatom, which real growth may not need."}}, "rev-vdW-DF2, if every adsorbate crowds every other": {"50 to 275 °C": "no growth of HfSi", "300 to 525 °C": "no growth of HfSi, with solid C favoured", "550 to 650 °C": "no growth of HfSi"}, "rev-vdW-DF2, if a metal atom can join or leave the film with one halogen, as at a kink": {"50 °C": "no growth of HfSi", "75 to 300 °C": "no growth of HfSi, with solid SiC favoured", "325 to 650 °C": "no growth of HfSi, with solid C favoured"}}, "one_simulated_cycle": {"about": "Cycle 100 of rev-vdW-DF2's simulation at 400 °C, on each nm². Only the largest amounts are given.", "doses": [{"dose": "HfCp2Cl2", "gases_given_off_less_taken_up": {}, "left_after_its_purge": {"Si*": 15, "C2*": 5.2, "Hf(cyclo[CCHCHCHCH])*": 0.93}, "change_in_solids": {}}, {"dose": "SiH2I2", "gases_given_off_less_taken_up": {}, "left_after_its_purge": {"Si*": 15, "C2*": 5.2, "Hf(cyclo[CCHCHCHCH])*": 0.93}, "change_in_solids": {}}]}, "simulated_window_up_to_400_°C": {"rev-vdW-DF2": "none", "r²SCAN+rVV10": "none", "optB88-vdW": "none", "RPBE": "none", "agreement": "No functional has one.", "rev-vdW-DF2, if every adsorbate crowds every other": "none", "rev-vdW-DF2, if the steps whose tops weren't found have no barrier": "none", "rev-vdW-DF2, if a metal atom can join or leave the film with one halogen, as at a kink": "none"}}